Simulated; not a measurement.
{"formula": "TiSi2O6", "space_group": "Pbca", "property": "effective masses", "method": {"name": "r²SCAN without spin–orbit coupling or phonons, as the bare bands' conductivity masses, averaged over each edge's carriers at 300 K", "program": "The DFT code and BoltzTraP2 26.3.1"}, "notes": ["A carrier's mass is the harmonic mean over directions.", "The distance to the next band is the least at one k-point, among the states within 0.1 eV of the edge.", "A density-of-states mass gives the effective density of states at 300 K, and can lie under the conductivity mass where a band isn't parabolic.", "The remaining notes are on the crystal's structure and ground state.", "In a wide-gap oxide of Ti, V, Nb, Ta, Mo or W, the gap in r²SCAN is typically 0 to 15% below the measured edge of absorption, by our tests."], "caution": "Some of these results are doubtful; see the notes after them.", "values": {"electron_mass_mₑ": 13, "electron_masses_by_direction_mₑ": {"along b": 9.9, "along a": 12, "along c": 20}, "electron_density_of_states_mass_mₑ": 10, "effective_density_of_conduction_states_at_300_K_per_cm3": 8e+20, "conduction_bottom_at": "Γ", "distance_to_the_next_conduction_band_eV": 0.0, "hole_mass_mₑ": 4.9, "hole_masses_by_direction_mₑ": {"along b": 3.2, "along c": 4.8, "along a": 9.7}, "hole_density_of_states_mass_mₑ": 4.2, "effective_density_of_valence_states_at_300_K_per_cm3": 2.2e+20, "valence_top_at": "Γ", "distance_to_the_next_valence_band_eV": 0.0}, "structure": {"cell": {"a": 4.831, "b": 18.908, "c": 11.119}, "sites": [["Ti", "8c", 0.0188, 0.1257, 0.0108], ["Si", "8c", 0.1526, 0.7401, 0.8309], ["Si", "8c", 0.2815, 0.5074, 0.6705], ["O", "8c", 0.1071, 0.5124, 0.7954], ["O", "8c", 0.1912, 0.6839, 0.3964], ["O", "8c", 0.2023, 0.5724, 0.5829], ["O", "8c", 0.1707, 0.2331, 0.7071], ["O", "8c", 0.2442, 0.6779, 0.9221], ["O", "8c", 0.2181, 0.0672, 0.1051]], "relaxed_in": "r²SCAN", "starting_structure": "a calculated one from the Materials Project"}, "ground_state": {"method": "r²SCAN", "program": "dft", "energy_above_hull_meV_per_atom": 57, "magnetic_order": "none"}, "notes_on_the_results": {"notes": ["The remaining notes are on the crystal's structure and ground state.", "The crystal's relaxation moved far from the starting structure.", "Another structure of this formula, one from the Materials Project in space group C2/c, lies 33 meV per atom below the crystal."], "on_the_method": {"known_error": "We have no test on bands as narrow as its electrons' and holes', whose masses depend strongly on the functional, and whose real carriers often hop as small polarons."}}, "run_times": {"this_property": ["r²SCAN single point with band energies, 8 runs (72 atoms, 12 k-points): from 24 s (bands at 18 k-points) to 2.8 min (bands at 160 k-points) on 16 vCPUs (AMD EPYC), summing to 14 min.", "BoltzTraP2, band interpolation and Boltzmann transport (72 atoms, 32 bands, 362 irreducible k-points): 19 s on 4 vCPUs (Intel Xeon).", "Together these used 3.8 vCPU-hours."]}}